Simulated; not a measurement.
{"formula": "RhSb3", "space_group": "Im-3", "property": "the band gap in LAK, TASK, mTASK or HLE17, semilocal stand-ins for a hybrid", "method": {"name": "a meta-GGA made for gaps, starting from the crystal as relaxed in r²SCAN", "program": "VASP 6.6.1", "settings": {"functional": "mTASK"}, "run_in": "mTASK", "in_general": "Each meta-GGA is self-consistent on the ground state's structure and magnetic order, without spin–orbit coupling. In our tests against measured gaps, mean errors for s–p semiconductors and wide-gap insulators were: TASK +0.1 and −0.5 eV, mTASK +0.4 and +0.5, LAK −0.2 and −2.4, HLE17 −0.3 and −1.7, and r²SCAN −0.6 and −2.5. All were low for oxides with empty d shells, and TASK averaged −0.7 in oxides and fluorides. VASP gives the levels, and our own scripts find the band edges. Any check in GPAW calls Libxc through a wrapper of our own for LAK and HLE17, and makes some of its PAW files afresh."}, "structure": {"cell": {"a": 9.312}, "sites": [["Rh", "8c", 0.25, 0.25, 0.25], ["Sb", "24g", 0, 0.1543, 0.3397]], "relaxed_in": "r²SCAN", "starting_structure": "a measured one from the Crystallography Open Database"}, "values": {"band_gap_in_mTASK_in_eV": 0, "excess_of_the_least_direct_gap_over_the_band_gap_in_mTASK_in_eV": null}, "notes_on_the_results": {"notes": ["Band gap in mTASK, by VASP, on the structure that r²SCAN gave: none, or under 0.05 eV, as the valence and conduction bands touch or nearly do. Both edges are at Γ. The bands cross or nearly do, for instance at Γ. It was run without spin, as the ground state has no moments, so a gap that needs moments, as a Mott insulator's does, would be missed.", "Band gap in r²SCAN itself, by our DFT code in the ground state: none, or under 0.05 eV, as the valence and conduction bands touch or nearly do. Both edges are at Γ. The bands cross or nearly do, for instance at Γ."]}, "run_times": {"this_calculation": ["VASP, mTASK ground state and band-edge search (16 atoms, 4×4×4 k-mesh): 16 min on 16 vCPUs (Intel Xeon)."]}}